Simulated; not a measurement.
{"formula": "Rb5Pa3Te8", "space_group": "R-3m", "property": "Bader charges", "method": {"name": "r²SCAN+rVV10, with Bader's analysis of the density", "program": "our DFT code", "known_error": "In our tests on over 100 crystals, our DFT code's and VASP's mean charges of an element differed by 0.01 e in the median, and by about 0.3 e at most, in perchlorates, where our DFT code's match a calculation with all the electrons."}, "notes": ["Sites are numbered by element in the order of the structure's list, and are given only where an element's atoms differ by 0.05 e or more.", "A Bader charge is not an oxidation state: in a salt it's usually smaller, and in an alloy it also counts how the atoms share the space.", "Our own script averages the atoms' charges, and gives any maximum of the density on a bond between two like atoms of a non-metal or metalloid to those atoms.", "The values leave out spin–orbit coupling.", "The remaining notes are on the crystal's structure and ground state.", "Few compounds of Pa have been made, so a missing competing phase is likelier than usual.", "A partly filled 5f shell has several states in r²SCAN, and a calculation can end in one that is up to 0.1 eV per atom above the lowest, with another gap and another ranking of the magnetic orders.", "r²SCAN+rVV10 can choose the wrong magnetic order, or give one to a crystal that really has none."], "caution": "The crystal's structure or ground state is in some doubt; see the notes after the results.", "structure": {"cell": {"a": 9.391, "c": 25.153}, "sites": [["Rb", "3a", 0, 0, 0], ["Rb", "3b", 0, 0, 0.5], ["Rb", "9d", 0.5, 0, 0.5], ["Pa", "9e", 0.5, 0, 0], ["Te", "6c", 0, 0, 0.2651], ["Te", "18h", 0.1525, 0.8475, 0.5977]], "relaxed_in": "r²SCAN+rVV10", "starting_structure": "a calculated one from the Alexandria database"}, "values": {"mean_charges_e": {"Rb": 0.77, "Pa": 1.89, "Te": -1.19}, "charges_of_unlike_sites_e": {"Rb1": 0.73, "Rb2": 0.75, "Rb3": 0.79}, "mean_basin_volumes_Å3": {"Rb": 29.6, "Pa": 24.9, "Te": 52.1}}, "ground_state": {"method": "r²SCAN+rVV10", "program": "our DFT code", "energy_above_hull_meV_per_atom": 40, "magnetic_order": "antiferromagnetic"}, "notes_on_the_results": {"notes": ["The remaining notes are on the crystal's structure and ground state.", "The ground state's moments on protactinium are the spins alone, without the orbital moments that spin–orbit coupling brings. The real moments on protactinium, and their order, may be quite different, or they may vanish.", "In its magnetic order, a distortion strains the crystal by up to 0.3% and shifts atoms by up to 0.04 Å, which is averaged out in the structure that is given.", "The ground state's band edges weren't searched for again with spin–orbit coupling, so its gap with that may be too wide.", "In r²SCAN+rVV10, a gap as narrow as this crystal's is often half the real one, or less."]}, "run_times": {"this_property": ["Our DFT code, r²SCAN+rVV10 single point with Bader charges (32 atoms, 100 k-points, spin-polarised): 47 min on 16 vCPUs (Intel Xeon)."]}}